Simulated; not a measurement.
{"reaction": "[Ni(H₂O)₆]²⁺ + S₂O₃²⁻ ⇌ [Ni(S₂O₃)(H₂O)₅] + H₂O", "what": "Binding of S₂O₃²⁻, to give Ni(II) with 1 × thiosulfate, at a net charge of 0", "ligand": {"name": "thiosulfate", "as_a_neutral_molecule": "H₂S₂O₃", "SMILES_without_its_movable_protons,_and_with_its_donors_numbered": "[S-:1]S([O-:2])(=[O:3])=[O:4]"}, "about": "An equilibrium in water at 25 °C and infinite dilution, of the sort that decides what wet etches, cleans and polishes dissolve and keep in solution. A complex here has one central atom, and is given in its lowest form found, with whatever number of bound waters that has. Ions and ligands are crossed to fill series, so many of these species would really precipitate, polymerise or react further, or form too slowly to be seen, and none of that is considered.", "series": ["Binding of S₂O₃²⁻, to give M(II) with 1 × thiosulfate, at a net charge of 0", "Binding of L, with a charge of −2, to give Ni(II) with 1 × L, at a net charge of 0", "Binding of S₂O₃²⁻, to give Ni(II) with n × thiosulfate, at a net charge of +2 − 2n"], "method": {"solvent": "There are two models of the water, both inside a continuum. The fuller one gives each solute 12 explicit outer waters, beyond any that are bound to its centre. The other has no outer waters. The continuum has no hydrogen bonds, and hydrates small or highly charged ions too weakly, so without outer waters a reaction that neutralises charge is often too favourable by many powers of ten.", "structures": "The learned potential OrbMol-v2, with a cheap continuum and corrections from DFT, searched the number of bound waters, the donors, the protons' places, the shape and the conformation. The lowest forms were then relaxed in B3LYP-D4 by PySCF, in C-PCM water with SMD's radii, with def2-SVP on H to F, def2-TZVP on heavier atoms (less the main groups' f functions), and diffuse functions on N, chalcogens and halogens. They were ranked by their free energy in ωB97M-V, the main method, less 8 kJ/mol for each bound water, which is our estimate of its gain from outer waters. The lowest was given outer waters, as were any close second and any likely form with one or two more bound waters, which may last only among outer ones. The lowest of those was then taken, by that method and the potential's vibrations, or by DFT's own where those were in doubt. It's used in every method. The model with no outer waters uses the form from which that cluster was begun, which needn't be its own lowest. Except under its clusters, a species is described below as it is with no outer waters.", "outer_waters": "The learned potential searched about 250 arrangements of the outer waters on that form, and B3LYP-D4 relaxed the whole of the likeliest cluster in which the solute keeps its protons and ligands. Its vibrations are from one-sided differences of DFT's forces, less the potential's estimate of their anharmonic error. A solute X has the chemical potential of X(H₂O)₁₂, less that of (H₂O)₁₂ at a twelfth of the liquid's concentration. One minimum so stands for the liquid's many arrangements. Bound waters may come off as it relaxes, which leaves more than 12 outer ones, and those further ones are subtracted at water's own chemical potential. The solute's conformation isn't searched again among the waters, so it may keep an inner hydrogen bond that they would really open. A free ligand, or an ion with only water's ligands, usually has the mean of two or three independent searches. Any CCSD(T) value with outer waters is ωB97M-V's, plus what CCSD(T) changes in the reaction without them, in which each proton is for this counted as H₃O⁺ less H₂O. There is none if a species has another form among the waters.", "free_energies": "All methods share the terms for nuclear motion: a rigid rotor with B3LYP-D4's unscaled harmonic vibrations, from differences of its forces, with Grimme's free-rotor entropy for modes under about 100 cm⁻¹. Small imaginary wavenumbers, which waters' nearly free turns often give, count as real. The terms include the spin's multiplicity and the symmetry number, which for a complex and its clusters is that of its donors on the nearest ideal polyhedron, halved if it's chiral and its ligand isn't. A linear complex has the whole molecule's, if that is larger. Other forms, conformers and orbital degeneracy aren't counted. Solutes are at 1 mol/L, and water is the pure liquid.", "energies": "Final energies are single points by PySCF, in the def2-TZVPD basis with density fitting, in SMD's continuum of water at 25 °C, with SMD18's radii for Br and I and at least 2 Å for each metal. Elements past Kr have def2's scalar-relativistic core potentials, and there is no other relativity, no spin–orbit coupling and no counterpoise correction. The second continuum is C-PCM, with 1.2 times the van der Waals radii (1.32 Å for H, and at least 2.4 Å for metals) and no surface tensions. The values in a vacuum are on the same structures. There most ions with two or more negative charges don't bind their last electrons, which only the basis holds in. Open shells are unrestricted. Several fillings of the centre's open shell were tried where its levels lie close.", "water": "With outer waters, a water molecule's chemical potential is the step from (H₂O)₁₂ to (H₂O)₁₃, by the means of about 16 searches of each. Without them, it's that of one molecule in the continuum, at 55.34 mol/L.", "properties": "Charges, spins and Wiberg's bond orders are of ωB97M-V's orbitals in SMD, in intrinsic atomic orbitals that are built on the free atoms' Hartree–Fock orbitals. The frontier levels are that calculation's too, where the lowest empty one is often a diffuse state, and the dipole is about the centre of mass.", "tests": "Of 464 species that were searched again with twice the starts, 13 came out over 14 kJ/mol lower with outer waters, which is 2.5 powers of ten in a constant, and 13 as much higher. The largest fall was 25 kJ/mol. Of 925 searches of outer waters on ions that had several, 1 ended over 25 kJ/mol above their middle one, or the lower of two. Such a stray is left out, but wouldn't be noticed in a complex with a ligand, which nearly always has only one. In 189 reactions with no outer waters, ωB97M-V/def2-QZVPPD was 2.9 kJ/mol from the main method on average (4.2% of their free energies' mean size). In 189 reactions with no outer waters, ωB97M-V by Psi4 was 0.9 kJ/mol from the main method on average (1.3% of their free energies' mean size).", "runs": "The runs below include those on rival forms, whose warnings needn't apply to the forms that are used."}, "results": [{"model": "with 12 outer waters", "equation": "[Ni(H₂O)₆]²⁺ + S₂O₃²⁻ ⇌ [Ni(S₂O₃)(H₂O)₅] + H₂O", "known_error": "Against 553 binding constants that were measured, or follow from measured constants, ωB97M-V's values with 12 outer waters were 2.5 powers of ten off on average (50% of their mean size), with a mean error of +1.8. The other methods' average misses were: PBE0-D3(BJ) 3.3, r²SCAN-D4 2.9, CCSD(T) 2.5 (on 131). Between like-charged cases that differ only in the ion or the ligand, the 2741 changes were off by 67% of their measured mean size, and 92% of the 1754 of a power of ten or more had the right sign. Within one oxidation state, the 2708 changes were off by 67% of their measured mean size, and 92% of the 1736 of a power of ten or more had the right sign. The check of ωB97M-V, whose marks were 2 powers of ten, 50% and 85%, was missed. For the 270 with a ligand that we class, like this one, as binding by one donor, the mean error was +0.3, with a standard deviation of 1.9. For the 77 with this case's charges, the mean error was +2.1, with a standard deviation of 2.1. For the 43 with this ion, the mean error was +3.4, with a standard deviation of 2.5. For the 2 with this ligand, the mean error was +0.8.", "scatter": "Independent searches of one solute's outer waters scatter by about 6 kJ/mol, which here is a standard deviation of about 1.3 in the value.", "log₁₀ K of binding": {"ωB97M-V": 4.7, "PBE0-D3(BJ)": 7.2, "r²SCAN-D4": 6.6}, "agreement": "The 3 methods agree in sign, and span 2.5, or 53% of ωB97M-V's value. They share the structures and the model of the water, whose errors aren't in that spread."}, {"model": "with no outer waters", "equation": "[Ni(H₂O)₆]²⁺ + S₂O₃²⁻ ⇌ [Ni(S₂O₃)(H₂O)₅] + H₂O", "known_error": "Against 553 binding constants that were measured, or follow from measured constants, ωB97M-V's values with no outer waters were 9.3 powers of ten off on average (185% of their mean size), with a mean error of +9.3. The other methods' average misses were: PBE0-D3(BJ) 10.0, r²SCAN-D4 10.1, LC-ωPBE-D3(BJ) 10.4, CCSD(T) 9.1 (on 188). Between like-charged cases that differ only in the ion or the ligand, the 2741 changes were off by 121% of their measured mean size, and 93% of the 1754 of a power of ten or more had the right sign. Within one oxidation state, the 2708 changes were off by 120% of their measured mean size, and 93% of the 1736 of a power of ten or more had the right sign. The check of ωB97M-V, whose marks were 2 powers of ten, 50% and 85%, was missed. For the 270 with a ligand that we class, like this one, as binding by one donor, the mean error was +6.9, with a standard deviation of 5.1. For the 77 with this case's charges, the mean error was +10.2, with a standard deviation of 3.4. For the 43 with this ion, the mean error was +9.3, with a standard deviation of 5.4. For the 2 with this ligand, the mean error was +6.5.", "log₁₀ K of binding": {"ωB97M-V": 11.3, "PBE0-D3(BJ)": 13.6, "r²SCAN-D4": 14.0, "LC-ωPBE-D3(BJ)": 13.4}, "agreement": "The 4 methods agree in sign, and span 2.7, or 24% of ωB97M-V's value. They share the structures and the model of the water, whose errors aren't in that spread.", "in_another_continuum": {"ωB97M-V in C-PCM": 15.0}}], "free_energy's_parts_kJ_per_mol": {"ωB97M-V energy in a vacuum": -1575.5, "ωB97M-V SMD solvation": 1490.8, "B3LYP-D4 nuclear motion, with spin and symmetry": 20.2, "total with no outer waters": -64.5, "ωB97M-V change to the model with outer waters": 37.4, "total with 12 outer waters": -27.1}, "species": [{"species": "[Ni(H₂O)₆]²⁺", "spin": "triplet", "spins_tried": ["triplet"], "ωB97M-V_⟨S²⟩": 2.003, "coordination_number": 6, "shape": "octahedral", "bonds_to_the_centre": [{"donor": "H₂O", "B3LYP-D4_lengths_Å": [2.083, 2.084, 2.085, 2.086, 2.086, 2.088], "ωB97M-V_bond_orders": [0.17, 0.17, 0.17, 0.17, 0.17, 0.16]}], "ωB97M-V_charges_e": {"Ni": 1.42, "H₂O, on average": 0.1}, "ωB97M-V_spin_on_the_centre": 1.78, "most_positive_proton": {"on": "O", "ωB97M-V_charge_e": 0.436, "B3LYP-D4_bond_length_Å": 0.972}, "ωB97M-V_levels_eV": {"highest filled": -11.33, "lowest empty": 0.349}, "ωB97M-V_dipole_D": 3.65, "ωB97M-V_SMD_solvation_energy_kJ_per_mol": -916.6, "B3LYP-D4_zero_point_energy_kJ_per_mol": 390.5, "B3LYP-D4_symmetric_stretch_of_the_bonds_to_the_centre_cm⁻¹": 361, "symmetry_number": 24, "searched": {"relaxations by the learned potential": 264, "constitutions ranked by DFT": 7, "forms that DFT began to relax": 5}, "its_clusters_with_outer_waters": [{"hydrogen_bonds_given_to_the_outer_waters": 12, "hydrogen_bonds_taken_from_them": 6, "ωB97M-V_charge_on_them_e": 0.51, "B3LYP-D4_bonds_to_the_centre_Å": {"H₂O": [2.1, 2.103, 2.104, 2.112, 2.113, 2.114]}, "ωB97M-V_chemical_potential_less_that_with_no_outer_waters_kJ_per_mol": -19.2}, {"hydrogen_bonds_given_to_the_outer_waters": 12, "hydrogen_bonds_taken_from_them": 5, "ωB97M-V_charge_on_them_e": 0.55, "B3LYP-D4_bonds_to_the_centre_Å": {"H₂O": [2.098, 2.099, 2.101, 2.102, 2.119, 2.124]}, "ωB97M-V_chemical_potential_less_that_with_no_outer_waters_kJ_per_mol": -19.9}, {"hydrogen_bonds_given_to_the_outer_waters": 12, "hydrogen_bonds_taken_from_them": 5, "ωB97M-V_charge_on_them_e": 0.56, "B3LYP-D4_bonds_to_the_centre_Å": {"H₂O": [2.079, 2.094, 2.108, 2.108, 2.121, 2.14]}, "ωB97M-V_chemical_potential_less_that_with_no_outer_waters_kJ_per_mol": -19.3}]}, {"species": "S₂O₃²⁻", "spin": "singlet", "ωB97M-V_most_negative_donor's_charge_e": -1.11, "ωB97M-V_levels_eV": {"highest filled": -7.742, "lowest empty": 0.965}, "ωB97M-V_dipole_D": 1.03, "ωB97M-V_SMD_solvation_energy_kJ_per_mol": -891.0, "B3LYP-D4_zero_point_energy_kJ_per_mol": 34.1, "symmetry_number": 3, "searched": {"relaxations by the learned potential": 176, "constitutions ranked by DFT": 1, "forms that DFT began to relax": 2}, "its_clusters_with_outer_waters": [{"hydrogen_bonds_given_to_the_outer_waters": 0, "hydrogen_bonds_taken_from_them": 8, "ωB97M-V_charge_on_them_e": -0.5, "ωB97M-V_chemical_potential_less_that_with_no_outer_waters_kJ_per_mol": -19.9}, {"hydrogen_bonds_given_to_the_outer_waters": 0, "hydrogen_bonds_taken_from_them": 8, "ωB97M-V_charge_on_them_e": -0.51, "ωB97M-V_chemical_potential_less_that_with_no_outer_waters_kJ_per_mol": -18.9}, {"hydrogen_bonds_given_to_the_outer_waters": 0, "hydrogen_bonds_taken_from_them": 8, "ωB97M-V_charge_on_them_e": -0.51, "ωB97M-V_chemical_potential_less_that_with_no_outer_waters_kJ_per_mol": -23.4}]}, {"species": "[Ni(S₂O₃)(H₂O)₅]", "spin": "triplet", "spins_tried": ["triplet"], "ωB97M-V_⟨S²⟩": 2.004, "coordination_number": 6, "shape": "octahedral", "opposite_each_other": ["H₂O and H₂O", "H₂O and H₂O", "H₂O and S of S₂O₃"], "bonds_to_the_centre": [{"donor": "S of S₂O₃", "B3LYP-D4_lengths_Å": [2.42], "ωB97M-V_bond_orders": [0.32]}, {"donor": "H₂O", "B3LYP-D4_lengths_Å": [2.095, 2.099, 2.118, 2.119, 2.133], "ωB97M-V_bond_orders": [0.17, 0.17, 0.15, 0.15, 0.14]}], "ωB97M-V_charges_e": {"Ni": 1.33, "S₂O₃": -1.61, "H₂O, on average": 0.06}, "ωB97M-V_spin_on_the_centre": 1.75, "most_positive_proton": {"on": "O", "ωB97M-V_charge_e": 0.433, "B3LYP-D4_bond_length_Å": 0.971}, "ωB97M-V_levels_eV": {"highest filled": -8.632, "lowest empty": 0.485}, "ωB97M-V_dipole_D": 26.9, "ωB97M-V_SMD_solvation_energy_kJ_per_mol": -286.0, "B3LYP-D4_zero_point_energy_kJ_per_mol": 366.4, "symmetry_number": 4, "searched": {"relaxations by the learned potential": 220, "constitutions ranked by DFT": 30, "forms that DFT began to relax": 9}, "other_forms": [{"form": "[Ni(S₂O₃)(H₂O)₄]", "spin": "triplet", "shape": "octahedral", "donors": {"S of S₂O₃": 1, "sulfuryl O of S₂O₃": 1, "H₂O": 4}, "free_energy_above_it_with_no_outer_waters_kJ_per_mol": {"ωB97M-V": -2.0, "PBE0-D3(BJ)": 4.2, "r²SCAN-D4": 2.7, "LC-ωPBE-D3(BJ)": 0.2}}], "B3LYP-D4_harmonic_wavenumbers_cm⁻¹": "35 69 90 94 102 107 127 131 142 149 156 162 173 189 216 250 259 274 318 323 336 338 343 376 380 414 429 455 466 514 517 559 577 588 592 608 629 883 906 970 1061 1141 1577 1582 1585 1600 1608 3265 3279 3745 3749 3753 3794 3796 3820 3826 3827", "B3LYP-D4_atoms_Å": "Ni 0.000 0.000 0.000; S 1.454 -1.934 -0.033; S 2.371 -1.728 -1.872; O 1.310 -1.761 -2.912; O 3.058 -0.411 -1.894; O 3.318 -2.835 -2.026; O -1.648 -1.143 0.679; O -1.311 1.668 0.219; O -0.679 -0.240 -1.971; O 0.583 0.474 1.981; O 1.430 1.353 -0.719; H -1.105 2.384 -0.404; H -0.148 0.800 2.531; H -1.812 -1.053 1.633; H -1.534 -0.697 -1.999; H 2.131 0.817 -1.177; H 1.879 1.792 0.020; H 0.996 -0.238 2.496; H -2.240 1.443 0.047; H -1.537 -2.096 0.531; H -0.038 -0.835 -2.443", "forms_compared_with_outer_waters": {"about": "Each is from its own search, and as DFT left it. Their free energies are by ωB97M-V and the learned potential's vibrations, and are unsure by about 10 kJ/mol. ", "forms": [{"form": "[Ni(S₂O₃)(H₂O)₅]", "spin": "triplet", "shape": "octahedral", "donors": {"S of S₂O₃": 1, "H₂O": 5}, "free_energy_kJ_per_mol": 0}, {"form": "[Ni(S₂O₃)(H₂O)₄]", "spin": "triplet", "shape": "octahedral", "donors": {"S of S₂O₃": 1, "sulfuryl O of S₂O₃": 1, "H₂O": 4}, "free_energy_kJ_per_mol": 2}]}, "its_clusters_with_outer_waters": [{"hydrogen_bonds_given_to_the_outer_waters": 8, "hydrogen_bonds_taken_from_them": 8, "ωB97M-V_charge_on_them_e": 0.11, "B3LYP-D4_bonds_to_the_centre_Å": {"S of S₂O₃": [2.466], "H₂O": [2.087, 2.11, 2.112, 2.129, 2.157]}, "ωB97M-V_chemical_potential_less_that_with_no_outer_waters_kJ_per_mol": -11.8}], "the_first_cluster's_B3LYP-D4_atoms_Å": "Ni 0.000 0.000 0.000; S 1.438 -2.003 -0.018; S 2.470 -1.819 -1.785; O 1.473 -1.823 -2.887; O 3.203 -0.531 -1.784; O 3.385 -2.965 -1.885; O -1.662 -1.178 0.555; O -1.271 1.743 0.030; O -0.490 -0.138 -2.048; O 0.440 0.278 2.064; O 1.541 1.298 -0.543; H -1.100 2.223 -0.816; H -0.128 -0.306 2.625; H -1.666 -1.395 1.517; H -1.409 -0.480 -2.231; H 2.228 0.782 -1.020; H 2.009 1.711 0.227; H 1.371 0.067 2.287; H -2.215 1.463 -0.023; H -1.763 -2.022 0.044; H 0.135 -0.750 -2.501; O -2.990 -1.046 -2.473; H -3.456 -0.504 -1.804; H -2.839 -1.909 -2.024; O -0.871 2.687 2.601; H -0.219 1.960 2.668; H -1.112 2.615 1.651; O -2.905 1.141 3.660; H -3.094 1.420 4.568; H -2.217 1.773 3.330; O -1.525 -1.143 3.253; H -2.096 -0.377 3.529; H -1.513 -1.775 3.986; O -2.112 -3.284 -1.079; H -1.387 -3.654 -1.656; H -2.659 -4.036 -0.810; O -0.184 -4.110 -2.770; H 0.494 -4.721 -2.402; H 0.323 -3.280 -2.903; O 2.923 2.320 1.570; H 2.314 2.723 2.208; H 3.128 1.437 1.941; O 2.076 -5.469 -1.803; H 2.017 -5.743 -0.875; H 2.598 -4.637 -1.786; O -3.689 0.466 -0.158; H -3.130 -0.234 0.255; H -4.465 0.571 0.412; O 3.171 -0.432 2.171; H 2.849 -1.071 1.491; H 3.476 -0.971 2.918; O 5.216 0.047 0.116; H 4.574 -0.176 -0.589; H 4.686 -0.043 0.930; O -0.777 2.563 -2.555; H 0.067 3.025 -2.674; H -0.550 1.606 -2.590"}], "run_times": ["a search by a learned potential (OrbMol-v2, with a cheap continuum), with single points by B3LYP-D4 in C-PCM water in PySCF, 3 runs (3 to 19 atoms): 18 to 114 s each on 8 vCPUs (AMD EPYC, Intel Xeon).", "relaxation of the likeliest forms by B3LYP-D4 in C-PCM water, in PySCF (19 atoms): 481 s on 8 vCPUs (AMD EPYC).", "a search by a learned potential (OrbMol-v2, with a cheap continuum), with single points and forces by B3LYP-D4 in C-PCM water in PySCF (19 atoms): 189 s on 8 vCPUs (AMD EPYC).", "relaxation of the likeliest forms by B3LYP-D4 in C-PCM water, in PySCF, 2 runs (3 to 5 atoms): 17 to 62 s each on 4 vCPUs (AMD EPYC, Intel Xeon).", "vibrations by B3LYP-D4 in C-PCM water, in PySCF, 2 runs (3 to 5 atoms): 5 to 86 s each on 4 vCPUs (AMD EPYC, Intel Xeon).", "def2-TZVPD single points in PySCF, in four functionals in SMD water, and in ωB97M-V also in C-PCM and a vacuum, 10 runs (3 to 21 atoms): 11 to 1,342 s each on 4 vCPUs (AMD EPYC, Intel Xeon).", "vibrations by B3LYP-D4 in C-PCM water, in PySCF, 3 runs (18 to 21 atoms): 258 to 928 s each on 16 vCPUs (AMD EPYC).", "a search of outer waters by a learned potential (OrbMol-v2, with a cheap continuum), 8 runs (41 to 57 atoms): 370 to 1,250 s each on 32 vCPUs (AMD EPYC, Intel Xeon).", "relaxation with outer waters by B3LYP-D4 in C-PCM water, in PySCF, 6 runs (41 to 55 atoms): 394 to 1,260 s each on 16 vCPUs (AMD EPYC, Intel Xeon).", "vibrations with outer waters by B3LYP-D4 in C-PCM water, in PySCF, 17 runs (41 to 57 atoms): 1,477 to 2,464 s each on 32 vCPUs (AMD EPYC, Intel Xeon).", "def2-TZVPD single points in PySCF, in three functionals in SMD water, 6 runs (41 to 55 atoms): 516 to 1,486 s each on 16 vCPUs (AMD EPYC, Intel Xeon).", "a search by a learned potential (OrbMol-v2, with a cheap continuum), with single points and forces by B3LYP-D4 in C-PCM water in PySCF (21 atoms): 941 s on 16 vCPUs (AMD EPYC).", "relaxation of the likeliest forms by B3LYP-D4 in C-PCM water, in PySCF (21 atoms): 1,315 s on 16 vCPUs (AMD EPYC).", "relaxation with outer waters by B3LYP-D4 in C-PCM water, in PySCF, 2 runs (54 to 57 atoms): 1,583 to 2,362 s each on 32 vCPUs (AMD EPYC).", "def2-TZVPD single points in PySCF, in three functionals in SMD water, 2 runs (54 to 57 atoms): 1,360 to 1,372 s each on 32 vCPUs (AMD EPYC, Intel Xeon)."]}